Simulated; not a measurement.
{"formula": "ErBiW2O9", "space_group": "Pnma", "property": "band gap", "method": {"name": "HSE06, without phonons or spin–orbit coupling, but for the values that name the coupling", "program": "our DFT code", "known_error": "In our tests on 35 oxides of early transition metals to which it gave over 4 eV, HSE06's gap was always wider than the measured one, mostly an edge of absorption, by 1.0 eV on average."}, "notes": ["HSE06's band edges were sought on its k-mesh, at points where the ground state's bands lie at or near their edges, and where its own levels pointed to a narrower gap. So a place that symmetry doesn't fix is usually taken from those bands, and is only rough.", "Real 4f levels can lie within the gap, and absorb light below it.", "Coordinates of k are in the reciprocal axes of the conventional cell.", "The remaining notes are on the crystal's structure and ground state.", "Er is calculated as trivalent, with its 4f electrons held in the core, so their moment and levels are left out. Its PAW file is pslibrary's, regenerated with an added f projector that was set by agreement with VASP.", "The ground state's values with spin–orbit coupling are our DFT code's without it, plus the changes that VASP finds in r²SCAN, since our DFT code can't add it with our PAW files that hold 4f electrons in the core."], "caution": "The crystal's structure or ground state is in some doubt; see the notes after the results.", "structure": {"cell": {"a": 31.866, "b": 5.627, "c": 3.935}, "sites": [["Er", "4c", 0.1678, 0.25, 0.2371], ["Bi", "4c", 0.0277, 0.25, 0.7872], ["W", "4c", 0.2937, 0.25, 0.2957], ["W", "4c", 0.4199, 0.25, 0.7906], ["O", "4c", 0.2387, 0.25, 0.229], ["O", "4c", 0.2975, 0.25, 0.7482], ["O", "4c", 0.426, 0.25, 0.2453], ["O", "8d", 0.0292, 0.5213, 0.2383], ["O", "8d", 0.1141, 0.5012, 0.2366], ["O", "8d", 0.1788, 0.0283, 0.7326]], "relaxed_in": "r²SCAN", "starting_structure": "a calculated one from the Materials Project"}, "values": {"band_gap_eV": 4.19, "gap_type": "indirect", "valence_top_at": "near k = (0, 0.33, 0)", "conduction_bottom_at": "Γ", "least_direct_gap_eV": 4.36, "least_direct_gap_at": "near k = (0, 0.23, 0)", "band_gap_with_spin_orbit_eV": 4.14, "least_direct_gap_with_spin_orbit_eV": 4.27}, "ground_state": {"method": "r²SCAN", "program": "our DFT code", "energy_above_hull_meV_per_atom": 2, "band_gap_eV": 3.27, "band_gap_with_spin_orbit_eV": 3.21, "magnetic_order_without_4f_moments": "none"}, "notes_on_the_results": {"notes": ["The gap with spin–orbit coupling is HSE06's, less the 0.05 eV that the coupling takes from the gap in VASP's r²SCAN on this structure. That is only an estimate. The least direct gap with it is estimated in the same way. The coupling can't be added in our DFT code, since our PAW files with 4f electrons in the core are only scalar-relativistic.", "The remaining notes are on the crystal's structure and ground state.", "Learned potentials relaxed some other structures of this formula and put them higher, and DFT didn't calculate them, so one may still be lower."]}, "run_times": {"this_property": ["Our DFT code, HSE06 single point with band energies (52 atoms, 18 k-points, bands at 10 k-points): 20 min on 32 vCPUs (Intel Xeon)."]}}